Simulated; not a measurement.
{"formula": "Sr(BF4)3", "space_group": "P6_3/m", "property": "surface energy and work function", "of": {"face": "(1 0 -1 2)", "terminations": ["2 F, with BF2 at 0.22 Å beneath it as cut", "2 F, with BF2 at 0.22 Å beneath it as cut"]}, "method": {"name": "r²SCAN on a slab", "program": "dft", "known_error": "In our r²SCAN tests on four faces of Fe and Ni, work functions were 0.25 to 1.0 eV too low, and Fe's mean surface energy matched measurement; other magnets' are untested."}, "notes": ["The slab was started in the crystal's magnetic order, and no other was tried at the face.", "The surface stress is rough: in our test on one face of a metal, it went from 0.8 to 1.9 N/m with the mesh and the thickness.", "The cut parts a slightly buckled plane of atoms, and a face that ends in the whole plane can have very different values.", "The slab's two sides end in the same planes, but their atoms may lie differently, so its energy and stress are their means, and any pair of numbers has one for each.", "The slab is bare and stoichiometric. A learned potential (PET-OMat) chose its cut and starting positions, from which r²SCAN relaxed it, with its middle held. A reconstruction may have been missed, and no other thickness was tried.", "The remaining notes are on the crystal's structure and ground state.", "r²SCAN can give a metal moments that are too large, or that the real one lacks, and can choose the wrong order."], "caution": "Some of these results are doubtful; see the notes after them.", "structure": {"cell": {"a": 9.129, "c": 6.111}, "sites": [["Sr", "2c", "1/3", "2/3", 0.25], ["B", "6h", 0.3926, 0.099, 0.25], ["F", "6h", 0.021, 0.4657, 0.25], ["F", "6h", 0.2182, 0.023, 0.25], ["F", "12i", 0.2016, 0.7457, 0.5629]], "relaxed_in": "r²SCAN", "starting_structure": "a calculated one from the Alexandria database", "slab": {"atoms": 128, "thickness_A": 11.4, "surface_cell": {"a": 9.13, "b": 16.95, "gamma": 90.0}}}, "values": {"mean_surface_energy_J_per_m2": 0.18, "work_function_eV": [9.75, 9.99], "mean_tensile_surface_stress_averaged_over_directions_N_per_m": 0.2, "outer_atoms_move_out_from_slab_middle_A": [{"F": {"least": -0.71, "greatest": 0.99}}, {"F": {"least": -0.04, "greatest": 0.7}}]}, "ground_state": {"method": "r²SCAN", "program": "dft", "energy_above_hull_meV_per_atom": 53, "magnetic_order": "ferromagnetic", "kind_of_order_is_decided_in_this_method": false}, "notes_on_the_results": {"notes": ["The work function lies outside the usual range, so it may be wrong.", "Relaxing forms new B–F bonds of 1.32 Å in place of severed ones.", "It moves F atoms by up to 2.7 Å, so the values are of a face that has rearranged, and may no longer end as it was cut.", "The atoms of so soft a crystal can stay where the learned potential left them, with forces under the limit, so the outer atoms' moves are unsure.", "The cut breaks 5.2 Sr–F (2.55 Å) and 3.9 B–F (1.40 to 1.41 Å) bonds per nm², for the two new faces together.", "The remaining notes are on the crystal's structure and ground state.", "The magnetic order is undecided, since a rougher run with opposed spins, which are slight within the atomic spheres, ended near or below parallel spins and wasn't followed up.", "The ground state's Fermi level lies less than 0.1 eV below a gap of about 9.5 eV, with 2 holes between them for every 32 atoms. The crystal's carriers and moments are those of holes in its anions' p bands. A functional without exact exchange spreads such holes too far, and so can a hybrid on the same symmetric structure. A real crystal would probably trap them, on single anions or in bonds between two, and not be a magnetic metal."]}, "run_times": {"this_property": ["The learned potential PET-OMat, first guess at the structure, which DFT may not use (32 atoms): 46 s on 4 vCPUs (AMD EPYC).", "The learned potential PET-OMat, screening and relaxations of candidate slabs, 5 runs: from 9 s (at most 96 atoms) to 14 min (at most 200 atoms, 9 faces) on 16 vCPUs (AMD EPYC), summing to 31 min.", "r²SCAN relaxation in a fixed cell, 4 runs (spin-polarised, cell with vacuum): from 2.5 min (64 atoms, 24 k-points, 10 steps) to 43 min (128 atoms, 12 k-points, 36 steps) on 16 vCPUs (AMD EPYC), summing to 67 min.", "r²SCAN single point, 7 runs (spin-polarised): from 74 s (32 atoms, 486 k-points) to 12 min (128 atoms, 24 k-points, cell with vacuum) on 16 vCPUs, summing to 33 min.", "Together these used 35 vCPU-hours.", "These runs were for 4 cuts of its faces together."]}}